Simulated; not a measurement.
{"material": "amorphous Ti₀.₈Nd₀.₂O₁.₉ on GaN", "family": "amorphous insulators on GaN and silicon carbide", "design": {"channel": "GaN", "host": "Ti", "guest": "Nd", "share": 0.2, "nitrogen": 0}, "what": "one periodic stack of amorphous Ti₀.₈Nd₀.₂O₁.₉ and GaN(0001), with two interfaces", "formula": "Ga120Nd8Ti32H18N120O85", "method": "Quenched from the melt with the learned potential PET-MAD, and partly relaxed in r²SCAN (our DFT code) with the channel's inner planes held. The barriers use this stack's line-up, HSE06 edges for the channel, and dielectric-dependent PBE0 edges for the vibrating glass. The channel is two mirrored halves, whose backs are capped with hydrogen and face each other across a gap.", "check_against_measurements": {"summary": "Barriers for holes were compared with 18 photoemission values from three groups, mostly of simple oxides on GaN. A change of insulator within one group's values was 0.63 eV off, against 1.03 eV for predicting no change, but among the metal oxides alone it was hardly better than predicting no change. Barriers for electrons failed the same check (1.6 eV off, no better than no change), and oxynitrides, the interface's own dipole and the other properties are unchecked.", "properties": {"barrier for holes": {"bar": "missed, with an error in a change of 0.63 eV, where 0.5 was allowed and predicting no change gives 1.03", "least_change_taken_as_resolved": "0.65 eV"}}, "failed": {"barrier for electrons": "an error in a change of 1.63 eV, against a bar of 0.50 and 1.60 for predicting no change"}}, "known_limit": "Against 12 measured cases on GaN and SiC, ten of this method's conduction edges were within about 0.8 eV, as often high as low. MgO's was about 3 eV too low, and that of an oxide of Al and Ti 1.5 eV too high. So a change in the barrier for electrons between insulators was no better than predicting none. Where our DFT code holds a lanthanide's 4f shell in the core, it uses pslibrary's PAW files with an added f projector. That projector was set by agreement with VASP, so a repeat in VASP isn't wholly independent.", "caveats": ["The learned potential treated Nd as La. DFT has Nd with its 4f shell in the core, so the edges leave out any 4f levels.", "By our own rule, a cell is partly crystallised if its cations' strongest Bragg peak is over half a perfect crystal's. Glassy ones have 0.15 to 0.4 of it, and some lie between.", "The hybrid's gaps of these glasses can miss those of real films by about 2 eV either way. Silica's is 9.9 eV against a measured 8.9 (Afanas'ev and Stesmans, 2000), and MgO's barriers on GaN are 2.3 eV for holes and 0.1 for electrons, against a measured 1.2 and 2.8 (Supardan and colleagues, 2019)."], "against_photoemission": "This very pair wasn't compared. In the check's TiO₂ on GaN, the insulator's conduction edge over the channel's valence edge is 0.53 eV above one group's measured value, and the barrier for holes is 0.34 eV above one group's measured value. This design may miss by another amount.", "quench_ps": 14.1, "partly_crystallised": false, "strongest_bragg_peak_of_the_cations": 0.201, "barriers_ev": {"electrons": 0.46, "holes": 1.155}, "r2scan_gap_at_one_k_point_ev": 2.249, "largest_force_left_ev_angstrom": 0.157, "structure_from_learned_potential": {"lattice_angstrom": [[9.567, 5.524, 0.0], [-9.567, 5.524, 0.0], [0.0, 0.0, 47.115]], "sites_fractional": [["Ga", 0.0017, 0.5023, 0.5947], ["Ga", 0.1682, 0.8342, 0.5934], ["Ga", 0.0024, 0.0012, 0.595], ["Ga", 0.1682, 0.3316, 0.5951], ["Ga", 0.3387, 0.6668, 0.5926], ["Ga", 0.3292, 0.1598, 0.5964], ["Ga", 0.5023, 0.502, 0.5951], ["Ga", 0.6693, 0.8348, 0.5955], ["Ga", 0.5015, 0.0009, 0.5952], ["Ga", 0.6686, 0.3375, 0.5957], ["Ga", 0.8337, 0.6702, 0.5945], ["Ga", 0.8391, 0.1703, 0.5967], ["N", 0.17, 0.667, 0.5813], ["N", 0.336, 0.0004, 0.5808], ["N", 0.1676, 0.1654, 0.5812], ["N", 0.3338, 0.4976, 0.5815], ["N", 0.5051, 0.8362, 0.5809], ["N", 0.4973, 0.3311, 0.5831], ["N", 0.6669, 0.6676, 0.5812], ["N", 0.8352, 0.002, 0.5823], ["N", 0.6706, 0.1698, 0.5833], ["N", 0.8343, 0.5031, 0.581], ["N", 0.0015, 0.8348, 0.5814], ["N", 0.0028, 0.3357, 0.582], ["Ga", 0.1668, 0.6665, 0.54], ["Ga", 0.3341, 0.0007, 0.54], ["Ga", 0.167, 0.1663, 0.5403], ["Ga", 0.3332, 0.499, 0.5401], ["Ga", 0.5014, 0.8344, 0.54], ["Ga", 0.4993, 0.3326, 0.541], ["Ga", 0.6666, 0.6669, 0.5401], ["Ga", 0.8335, 0.0004, 0.5407], ["Ga", 0.6676, 0.1672, 0.5411], ["Ga", 0.8332, 0.5003, 0.5402], ["Ga", 1.0, 0.8336, 0.5401], ["Ga", 0.0002, 0.3334, 0.5406], ["N", 0.0, 0.5, 0.5268], ["N", 0.1667, 0.8333, 0.5268], ["N", 0.0, 0.0, 0.5268], ["N", 0.1667, 0.3333, 0.5268], ["N", 0.3333, 0.6667, 0.5268], ["N", 0.3333, 0.1667, 0.5268], ["N", 0.5, 0.5, 0.5268], ["N", 0.6667, 0.8333, 0.5268], ["N", 0.5, 0.0, 0.5268], ["N", 0.6667, 0.3333, 0.5268], ["N", 0.8333, 0.6667, 0.5268], ["N", 0.8333, 0.1667, 0.5268], ["Ga", 0.0, 0.5, 0.4853], ["Ga", 0.1667, 0.8333, 0.4853], ["Ga", 0.0, 0.0, 0.4853], ["Ga", 0.1667, 0.3333, 0.4853], ["Ga", 0.3333, 0.6667, 0.4853], ["Ga", 0.3333, 0.1667, 0.4853], ["Ga", 0.5, 0.5, 0.4853], ["Ga", 0.6667, 0.8333, 0.4853], ["Ga", 0.5, 0.0, 0.4853], ["Ga", 0.6667, 0.3333, 0.4853], ["Ga", 0.8333, 0.6667, 0.4853], ["Ga", 0.8333, 0.1667, 0.4853], ["N", 0.1667, 0.6667, 0.4717], ["N", 0.3333, 1.0, 0.4717], ["N", 0.1667, 0.1667, 0.4717], ["N", 0.3333, 0.5, 0.4717], ["N", 0.5, 0.8333, 0.4717], ["N", 0.5, 0.3333, 0.4717], ["N", 0.6667, 0.6667, 0.4717], ["N", 0.8333, 1.0, 0.4717], ["N", 0.6667, 0.1667, 0.4717], ["N", 0.8333, 0.5, 0.4717], ["N", 0.0, 0.8333, 0.4717], ["N", 1.0, 0.3333, 0.4717], ["Ga", 0.1667, 0.6667, 0.4301], ["Ga", 0.3333, 1.0, 0.4301], ["Ga", 0.1667, 0.1667, 0.4301], ["Ga", 0.3333, 0.5, 0.4301], ["Ga", 0.5, 0.8333, 0.4301], ["Ga", 0.5, 0.3333, 0.4301], ["Ga", 0.6667, 0.6667, 0.4301], ["Ga", 0.8333, 1.0, 0.4301], ["Ga", 0.6667, 0.1667, 0.4301], ["Ga", 0.8333, 0.5, 0.4301], ["Ga", 0.0, 0.8333, 0.4301], ["Ga", 1.0, 0.3333, 0.4301], ["N", 0.0, 0.5, 0.4166], ["N", 0.1667, 0.8333, 0.4166], ["N", 0.0, 0.0, 0.4166], ["N", 0.1667, 0.3333, 0.4166], ["N", 0.3333, 0.6667, 0.4166], ["N", 0.3333, 0.1667, 0.4166], ["N", 0.5, 0.5, 0.4166], ["N", 0.6667, 0.8333, 0.4166], ["N", 0.5, 0.0, 0.4166], ["N", 0.6667, 0.3333, 0.4166], ["N", 0.8333, 0.6667, 0.4166], ["N", 0.8333, 0.1667, 0.4166], ["Ga", 0.0, 0.5, 0.375], ["Ga", 0.1667, 0.8333, 0.375], ["Ga", 0.0, 0.0, 0.375], ["Ga", 0.1667, 0.3333, 0.375], ["Ga", 0.3333, 0.6667, 0.375], ["Ga", 0.3333, 0.1667, 0.375], ["Ga", 0.5, 0.5, 0.375], ["Ga", 0.6667, 0.8333, 0.375], ["Ga", 0.5, 0.0, 0.375], ["Ga", 0.6667, 0.3333, 0.375], ["Ga", 0.8333, 0.6667, 0.375], ["Ga", 0.8333, 0.1667, 0.375], ["N", 0.1667, 0.6667, 0.3614], ["N", 0.3333, 1.0, 0.3614], ["N", 0.1667, 0.1667, 0.3614], ["N", 0.3333, 0.5, 0.3614], ["N", 0.5, 0.8333, 0.3614], ["N", 0.5, 0.3333, 0.3614], ["N", 0.6667, 0.6667, 0.3614], ["N", 0.8333, 1.0, 0.3614], ["N", 0.6667, 0.1667, 0.3614], ["N", 0.8333, 0.5, 0.3614], ["N", 0.0, 0.8333, 0.3614], ["N", 1.0, 0.3333, 0.3614], ["H", 0.3333, 1.0, 0.3398], ["H", 0.1667, 0.1667, 0.3398], ["H", 0.3333, 0.5, 0.3398], ["H", 0.5, 0.8333, 0.3398], ["H", 0.6667, 0.6667, 0.3398], ["H", 0.6667, 0.1667, 0.3398], ["H", 0.8333, 0.5, 0.3398], ["H", 0.0, 0.8333, 0.3398], ["H", 1.0, 0.3333, 0.3398], ["Ga", 0.9954, 0.5012, 0.9998], ["Ga", 0.1625, 0.8396, 0.9993], ["Ga", 0.9863, 0.9926, 0.0005], ["Ga", 0.1642, 0.3319, 0.9992], ["Ga", 0.3239, 0.6645, 0.9978], ["Ga", 0.3334, 0.1669, 0.0022], ["Ga", 0.4984, 0.4983, 0.9988], ["Ga", 0.6596, 0.8289, 0.9991], ["Ga", 0.4957, 0.999, 0.9989], ["Ga", 0.6621, 0.3292, 1.0], ["Ga", 0.828, 0.6645, 0.0023], ["Ga", 0.8261, 0.1621, 0.0027], ["N", 0.1603, 0.6689, 0.0128], ["N", 0.3313, 0.9994, 0.0143], ["N", 0.16, 0.1621, 0.0121], ["N", 0.329, 0.4991, 0.0125], ["N", 0.4933, 0.8307, 0.0119], ["N", 0.4988, 0.3339, 0.0143], ["N", 0.6613, 0.6648, 0.0142], ["N", 0.8239, 0.995, 0.0146], ["N", 0.6604, 0.1636, 0.0143], ["N", 0.828, 0.4965, 0.0135], ["N", 0.9944, 0.8319, 0.0145], ["N", 0.9983, 0.3342, 0.0134], ["Ga", 0.1663, 0.6673, 0.0544], ["Ga", 0.3334, 0.9994, 0.0552], ["Ga", 0.1656, 0.1662, 0.0547], ["Ga", 0.3332, 0.5003, 0.0542], ["Ga", 0.4992, 0.833, 0.0541], ["Ga", 0.5006, 0.3343, 0.0553], ["Ga", 0.6655, 0.6664, 0.0552], ["Ga", 0.8319, 0.9986, 0.0555], ["Ga", 0.6651, 0.1661, 0.0553], ["Ga", 0.8328, 0.4992, 0.0551], ["Ga", 0.0001, 0.8333, 0.0554], ["Ga", 0.0006, 0.3341, 0.055], ["N", 0.0, 0.5, 0.0687], ["N", 0.1667, 0.8333, 0.0687], ["N", 0.0, 0.0, 0.0687], ["N", 0.1667, 0.3333, 0.0687], ["N", 0.3333, 0.6667, 0.0687], ["N", 0.3333, 0.1667, 0.0687], ["N", 0.5, 0.5, 0.0687], ["N", 0.6667, 0.8333, 0.0687], ["N", 0.5, 0.0, 0.0687], ["N", 0.6667, 0.3333, 0.0687], ["N", 0.8333, 0.6667, 0.0687], ["N", 0.8333, 0.1667, 0.0687], ["Ga", 0.0, 0.5, 0.1102], ["Ga", 0.1667, 0.8333, 0.1102], ["Ga", 0.0, 0.0, 0.1102], ["Ga", 0.1667, 0.3333, 0.1102], ["Ga", 0.3333, 0.6667, 0.1102], ["Ga", 0.3333, 0.1667, 0.1102], ["Ga", 0.5, 0.5, 0.1102], ["Ga", 0.6667, 0.8333, 0.1102], ["Ga", 0.5, 0.0, 0.1102], ["Ga", 0.6667, 0.3333, 0.1102], ["Ga", 0.8333, 0.6667, 0.1102], ["Ga", 0.8333, 0.1667, 0.1102], ["N", 0.1667, 0.6667, 0.1238], ["N", 0.3333, 1.0, 0.1238], ["N", 0.1667, 0.1667, 0.1238], ["N", 0.3333, 0.5, 0.1238], ["N", 0.5, 0.8333, 0.1238], ["N", 0.5, 0.3333, 0.1238], ["N", 0.6667, 0.6667, 0.1238], ["N", 0.8333, 1.0, 0.1238], ["N", 0.6667, 0.1667, 0.1238], ["N", 0.8333, 0.5, 0.1238], ["N", 0.0, 0.8333, 0.1238], ["N", 1.0, 0.3333, 0.1238], ["Ga", 0.1667, 0.6667, 0.1654], ["Ga", 0.3333, 1.0, 0.1654], ["Ga", 0.1667, 0.1667, 0.1654], ["Ga", 0.3333, 0.5, 0.1654], ["Ga", 0.5, 0.8333, 0.1654], ["Ga", 0.5, 0.3333, 0.1654], ["Ga", 0.6667, 0.6667, 0.1654], ["Ga", 0.8333, 1.0, 0.1654], ["Ga", 0.6667, 0.1667, 0.1654], ["Ga", 0.8333, 0.5, 0.1654], ["Ga", 0.0, 0.8333, 0.1654], ["Ga", 1.0, 0.3333, 0.1654], ["N", 0.0, 0.5, 0.179], ["N", 0.1667, 0.8333, 0.179], ["N", 0.0, 0.0, 0.179], ["N", 0.1667, 0.3333, 0.179], ["N", 0.3333, 0.6667, 0.179], ["N", 0.3333, 0.1667, 0.179], ["N", 0.5, 0.5, 0.179], ["N", 0.6667, 0.8333, 0.179], ["N", 0.5, 0.0, 0.179], ["N", 0.6667, 0.3333, 0.179], ["N", 0.8333, 0.6667, 0.179], ["N", 0.8333, 0.1667, 0.179], ["Ga", 0.0, 0.5, 0.2205], ["Ga", 0.1667, 0.8333, 0.2205], ["Ga", 0.0, 0.0, 0.2205], ["Ga", 0.1667, 0.3333, 0.2205], ["Ga", 0.3333, 0.6667, 0.2205], ["Ga", 0.3333, 0.1667, 0.2205], ["Ga", 0.5, 0.5, 0.2205], ["Ga", 0.6667, 0.8333, 0.2205], ["Ga", 0.5, 0.0, 0.2205], ["Ga", 0.6667, 0.3333, 0.2205], ["Ga", 0.8333, 0.6667, 0.2205], ["Ga", 0.8333, 0.1667, 0.2205], ["N", 0.1667, 0.6667, 0.2341], ["N", 0.3333, 1.0, 0.2341], ["N", 0.1667, 0.1667, 0.2341], ["N", 0.3333, 0.5, 0.2341], ["N", 0.5, 0.8333, 0.2341], ["N", 0.5, 0.3333, 0.2341], ["N", 0.6667, 0.6667, 0.2341], ["N", 0.8333, 1.0, 0.2341], ["N", 0.6667, 0.1667, 0.2341], ["N", 0.8333, 0.5, 0.2341], ["N", 0.0, 0.8333, 0.2341], ["N", 1.0, 0.3333, 0.2341], ["H", 0.3333, 1.0, 0.2557], ["H", 0.1667, 0.1667, 0.2557], ["H", 0.3333, 0.5, 0.2557], ["H", 0.5, 0.8333, 0.2557], ["H", 0.6667, 0.6667, 0.2557], ["H", 0.6667, 0.1667, 0.2557], ["H", 0.8333, 0.5, 0.2557], ["H", 0.0, 0.8333, 0.2557], ["H", 1.0, 0.3333, 0.2557], ["O", 0.7008, 0.6678, 0.9126], ["O", 0.1862, 0.8403, 0.6326], ["O", 0.3582, 0.7495, 0.8385], ["O", 0.5209, 0.9569, 0.7995], ["O", 0.7475, 0.3978, 0.7505], ["Ti", 0.5089, 0.0322, 0.7628], ["O", 0.1611, 0.195, 0.8321], ["O", 0.4912, 0.9918, 0.8698], ["O", 0.063, 0.5164, 0.7527], ["Ti", 0.3025, 0.1645, 0.8165], ["Ti", 0.9747, 0.3161, 0.949], ["Ti", 0.9024, 0.8279, 0.7495], ["O", 0.0633, 0.0607, 0.8859], ["O", 0.0161, 0.7526, 0.7456], ["Ti", 0.1529, 0.7289, 0.7593], ["O", 0.6234, 0.8112, 0.8743], ["Ti", 0.5956, 0.3531, 0.7751], ["Nd", 0.1949, 0.5086, 0.7076], ["Ti", 0.3447, 0.0216, 0.873], ["O", 0.7943, 0.258, 0.7137], ["O", 0.8919, 0.8474, 0.7882], ["Ti", 0.4458, 0.3426, 0.885], ["O", 0.651, 0.3136, 0.9604], ["O", 0.3156, 0.9954, 0.8271], ["O", 0.7301, 0.7292, 0.7351], ["O", 0.2326, 0.6937, 0.6789], ["O", 0.4058, 0.5655, 0.7388], ["Ti", 0.0986, 0.4814, 0.7886], ["O", 0.6392, 0.3034, 0.8112], ["Ti", 0.7402, 0.4417, 0.8372], ["O", 0.555, 0.4819, 0.7591], ["O", 0.6515, 0.6818, 0.831], ["O", 0.8542, 0.0042, 0.6777], ["O", 0.4876, 0.8458, 0.6786], ["O", 0.708, 0.139, 0.7674], ["Ti", 0.1595, 0.9791, 0.6614], ["O", 0.1638, 0.6718, 0.7975], ["O", 0.3543, 0.1803, 0.9626], ["O", 0.9848, 0.5435, 0.8996], ["O", 0.3454, 0.0503, 0.9116], ["O", 0.8417, 0.5014, 0.6868], ["O", 0.9848, 0.5139, 0.6331], ["Ti", 0.8042, 0.7963, 0.9433], ["O", 0.3017, 0.9529, 0.6812], ["Ti", 0.513, 0.6672, 0.6562], ["Nd", 0.1774, 0.7349, 0.9292], ["Ti", 0.0766, 0.1735, 0.7198], ["O", 0.4907, 0.9815, 0.6341], ["O", 0.3056, 0.1311, 0.635], ["O", 0.1699, 0.1286, 0.6817], ["O", 0.957, 0.922, 0.8391], ["O", 0.2762, 0.2919, 0.9017], ["Ti", 0.3633, 0.858, 0.7038], ["O", 0.6754, 0.8204, 0.6348], ["O", 0.9006, 0.0956, 0.798], ["O", 0.1505, 0.421, 0.8737], ["Ti", 0.8333, 0.8457, 0.6624], ["Ti", 0.486, 0.1649, 0.943], ["O", 0.4092, 0.3181, 0.7954], ["O", 0.1651, 0.8666, 0.8741], ["O", 0.8453, 0.7011, 0.864], ["O", 0.8339, 0.1698, 0.964], ["Ti", 0.4567, 0.8075, 0.8718], ["O", 0.5476, 0.3111, 0.9112], ["O", 0.8345, 0.6761, 0.6341], ["O", 0.6822, 0.3721, 0.6344], ["Ti", 0.3272, 0.8169, 0.6486], ["Ti", 0.824, 0.7383, 0.8235], ["Nd", 0.3747, 0.5338, 0.9306], ["Ti", 0.5684, 0.5946, 0.7183], ["O", 0.6259, 0.4543, 0.8628], ["O", 0.6655, 0.8084, 0.9601], ["O", 0.3515, 0.7233, 0.9014], ["O", 0.2952, 0.6543, 0.9593], ["O", 0.159, 0.3011, 0.6337], ["O", 0.4871, 0.1836, 0.7591], ["O", 0.3072, 0.8996, 0.7714], ["Ti", 0.3388, 0.8571, 0.8115], ["O", 0.1427, 0.3205, 0.9586], ["O", 0.9225, 0.3487, 0.7942], ["O", 0.0035, 0.999, 0.6349], ["O", 0.8404, 0.3704, 0.853], ["O", 0.3775, 0.1968, 0.8582], ["O", 0.8251, 0.6648, 0.9625], ["Ti", 0.8537, 0.2879, 0.7516], ["O", 0.6667, 0.7102, 0.6818], ["O", 0.4965, 0.4935, 0.9606], ["O", 0.498, 0.5206, 0.6345], ["O", 0.9709, 0.8364, 0.9153], ["Nd", 0.7601, 0.1502, 0.8215], ["O", 0.8642, 0.1711, 0.6361], ["Ti", 0.3569, 0.4119, 0.7633], ["O", 0.9915, 0.847, 0.6761], ["Nd", 0.6759, 0.0857, 0.6727], ["O", 0.1624, 0.873, 0.9613], ["O", 0.2354, 0.4374, 0.7858], ["O", 0.3673, 0.6858, 0.632], ["Nd", 0.1478, 0.0787, 0.9343], ["O", 0.5123, 0.9803, 0.7266], ["O", 0.995, 0.2488, 0.7418], ["Ti", 0.0102, 0.0348, 0.8074], ["Ti", 0.0024, 0.8716, 0.8778], ["O", 0.4927, 0.0241, 0.9598], ["O", 0.9367, 0.195, 0.8586], ["O", 0.1741, 0.0669, 0.7898], ["Ti", 0.8425, 0.5228, 0.6485], ["O", 0.8298, 0.5822, 0.8116], ["O", 0.253, 0.2886, 0.7346], ["O", 0.0548, 0.2759, 0.6882], ["O", 0.932, 0.2829, 0.912], ["Nd", 0.7712, 0.4937, 0.9266], ["Ti", 0.0181, 0.1717, 0.6549], ["Ti", 0.7052, 0.3675, 0.7086], ["O", 0.5781, 0.4459, 0.7062], ["Nd", 0.4197, 0.3145, 0.6676], ["O", 0.9915, 0.9966, 0.7333], ["Ti", 0.6455, 0.6566, 0.8735], ["Ti", 0.9794, 0.397, 0.8809], ["O", 0.9778, 0.4826, 0.9595], ["Ti", 0.1052, 0.2301, 0.8676], ["O", 0.4644, 0.5243, 0.8822], ["O", 0.948, 0.9656, 0.9615], ["O", 0.2672, 0.728, 0.7314], ["O", 0.4094, 0.5401, 0.6849], ["O", 0.5802, 0.2337, 0.6852]]}, "structure_after_r2scan": {"lattice_angstrom": [[9.567, 5.524, 0.0], [-9.567, 5.524, 0.0], [0.0, 0.0, 47.115]], "sites_fractional": [["Ga", 0.0037, 0.5039, 0.5948], ["Ga", 0.172, 0.8364, 0.5945], ["Ga", 0.0061, 0.0049, 0.5957], ["Ga", 0.1709, 0.3342, 0.5949], ["Ga", 0.3422, 0.6696, 0.5938], ["Ga", 0.3328, 0.163, 0.5965], ["Ga", 0.5049, 0.5043, 0.5953], ["Ga", 0.6723, 0.8373, 0.5959], ["Ga", 0.505, 0.0036, 0.5964], ["Ga", 0.6703, 0.3411, 0.5961], ["Ga", 0.8371, 0.6737, 0.5949], ["Ga", 0.8415, 0.1733, 0.5973], ["N", 0.1731, 0.6692, 0.5819], ["N", 0.3392, 0.0024, 0.5815], ["N", 0.1708, 0.1679, 0.5814], ["N", 0.3369, 0.501, 0.5817], ["N", 0.5079, 0.8389, 0.5814], ["N", 0.4996, 0.3337, 0.583], ["N", 0.67, 0.6703, 0.5815], ["N", 0.8384, 0.0051, 0.5828], ["N", 0.6732, 0.1731, 0.5839], ["N", 0.8366, 0.5059, 0.5813], ["N", 0.0057, 0.8384, 0.582], ["N", 0.0046, 0.3373, 0.5821], ["Ga", 0.1674, 0.6669, 0.5403], ["Ga", 0.3346, 0.0008, 0.5404], ["Ga", 0.1674, 0.1665, 0.5404], ["Ga", 0.3336, 0.4998, 0.5402], ["Ga", 0.5017, 0.8348, 0.5403], ["Ga", 0.4995, 0.333, 0.541], ["Ga", 0.6671, 0.6673, 0.5403], ["Ga", 0.8339, 0.0008, 0.541], ["Ga", 0.6677, 0.1675, 0.5414], ["Ga", 0.8334, 0.5008, 0.5403], ["Ga", 0.0007, 0.8342, 0.5404], ["Ga", 0.0002, 0.3335, 0.5406], ["N", 0.0, 0.5, 0.5268], ["N", 0.1667, 0.8333, 0.5268], ["N", 0.0, 0.0, 0.5268], ["N", 0.1667, 0.3333, 0.5268], ["N", 0.3333, 0.6667, 0.5268], ["N", 0.3333, 0.1667, 0.5268], ["N", 0.5, 0.5, 0.5268], ["N", 0.6667, 0.8333, 0.5268], ["N", 0.5, 0.0, 0.5268], ["N", 0.6667, 0.3333, 0.5268], ["N", 0.8333, 0.6667, 0.5268], ["N", 0.8333, 0.1667, 0.5268], ["Ga", 0.0, 0.5, 0.4853], ["Ga", 0.1667, 0.8333, 0.4853], ["Ga", 0.0, 0.0, 0.4853], ["Ga", 0.1667, 0.3333, 0.4853], ["Ga", 0.3333, 0.6667, 0.4853], ["Ga", 0.3333, 0.1667, 0.4853], ["Ga", 0.5, 0.5, 0.4853], ["Ga", 0.6667, 0.8333, 0.4853], ["Ga", 0.5, 0.0, 0.4853], ["Ga", 0.6667, 0.3333, 0.4853], ["Ga", 0.8333, 0.6667, 0.4853], ["Ga", 0.8333, 0.1667, 0.4853], ["N", 0.1667, 0.6667, 0.4717], ["N", 0.3333, 1.0, 0.4717], ["N", 0.1667, 0.1667, 0.4717], ["N", 0.3333, 0.5, 0.4717], ["N", 0.5, 0.8333, 0.4717], ["N", 0.5, 0.3333, 0.4717], ["N", 0.6667, 0.6667, 0.4717], ["N", 0.8333, 1.0, 0.4717], ["N", 0.6667, 0.1667, 0.4717], ["N", 0.8333, 0.5, 0.4717], ["N", 0.0, 0.8333, 0.4717], ["N", 1.0, 0.3333, 0.4717], ["Ga", 0.1667, 0.6667, 0.4301], ["Ga", 0.3333, 1.0, 0.4301], ["Ga", 0.1667, 0.1667, 0.4301], ["Ga", 0.3333, 0.5, 0.4301], ["Ga", 0.5, 0.8333, 0.4301], ["Ga", 0.5, 0.3333, 0.4301], ["Ga", 0.6667, 0.6667, 0.4301], ["Ga", 0.8333, 1.0, 0.4301], ["Ga", 0.6667, 0.1667, 0.4301], ["Ga", 0.8333, 0.5, 0.4301], ["Ga", 0.0, 0.8333, 0.4301], ["Ga", 1.0, 0.3333, 0.4301], ["N", 0.0, 0.5, 0.4166], ["N", 0.1667, 0.8333, 0.4166], ["N", 0.0, 0.0, 0.4166], ["N", 0.1667, 0.3333, 0.4166], ["N", 0.3333, 0.6667, 0.4166], ["N", 0.3333, 0.1667, 0.4166], ["N", 0.5, 0.5, 0.4166], ["N", 0.6667, 0.8333, 0.4166], ["N", 0.5, 0.0, 0.4166], ["N", 0.6667, 0.3333, 0.4166], ["N", 0.8333, 0.6667, 0.4166], ["N", 0.8333, 0.1667, 0.4166], ["Ga", 0.0, 0.5, 0.375], ["Ga", 0.1667, 0.8333, 0.375], ["Ga", 0.0, 0.0, 0.375], ["Ga", 0.1667, 0.3333, 0.375], ["Ga", 0.3333, 0.6667, 0.375], ["Ga", 0.3333, 0.1667, 0.375], ["Ga", 0.5, 0.5, 0.375], ["Ga", 0.6667, 0.8333, 0.375], ["Ga", 0.5, 0.0, 0.375], ["Ga", 0.6667, 0.3333, 0.375], ["Ga", 0.8333, 0.6667, 0.375], ["Ga", 0.8333, 0.1667, 0.375], ["N", 0.1667, 0.6667, 0.3614], ["N", 0.3333, 1.0, 0.3614], ["N", 0.1667, 0.1667, 0.3614], ["N", 0.3333, 0.5, 0.3614], ["N", 0.5, 0.8333, 0.3614], ["N", 0.5, 0.3333, 0.3614], ["N", 0.6667, 0.6667, 0.3614], ["N", 0.8333, 1.0, 0.3614], ["N", 0.6667, 0.1667, 0.3614], ["N", 0.8333, 0.5, 0.3614], ["N", 0.0, 0.8333, 0.3614], ["N", 1.0, 0.3333, 0.3614], ["H", 0.3333, 1.0, 0.3398], ["H", 0.1667, 0.1667, 0.3398], ["H", 0.3333, 0.5, 0.3398], ["H", 0.5, 0.8333, 0.3398], ["H", 0.6667, 0.6667, 0.3398], ["H", 0.6667, 0.1667, 0.3398], ["H", 0.8333, 0.5, 0.3398], ["H", 0.0, 0.8333, 0.3398], ["H", 1.0, 0.3333, 0.3398], ["Ga", 0.995, 0.4978, 0.0006], ["Ga", 0.1637, 0.8371, 0.9992], ["Ga", 0.9885, 0.991, 0.9998], ["Ga", 0.1625, 0.3306, 0.9982], ["Ga", 0.3231, 0.6624, 0.9966], ["Ga", 0.3347, 0.1658, 0.0018], ["Ga", 0.495, 0.4966, 0.9974], ["Ga", 0.6616, 0.8259, 0.9987], ["Ga", 0.4968, 0.9976, 0.9995], ["Ga", 0.6625, 0.3287, 0.0012], ["Ga", 0.8286, 0.6621, 0.0026], ["Ga", 0.8264, 0.1601, 0.0032], ["N", 0.1608, 0.6668, 0.0127], ["N", 0.3324, 0.9985, 0.0144], ["N", 0.161, 0.1617, 0.0116], ["N", 0.3267, 0.4976, 0.0122], ["N", 0.4946, 0.828, 0.0113], ["N", 0.4983, 0.3339, 0.0141], ["N", 0.6606, 0.6613, 0.0138], ["N", 0.8257, 0.9927, 0.0142], ["N", 0.6615, 0.1624, 0.0147], ["N", 0.8289, 0.4953, 0.0143], ["N", 0.9955, 0.8307, 0.0143], ["N", 0.9978, 0.3311, 0.0137], ["Ga", 0.1666, 0.6672, 0.0543], ["Ga", 0.3335, 0.9995, 0.0552], ["Ga", 0.1656, 0.1664, 0.0544], ["Ga", 0.3326, 0.5001, 0.0538], ["Ga", 0.4991, 0.8322, 0.0538], ["Ga", 0.5002, 0.3347, 0.0551], ["Ga", 0.665, 0.6657, 0.0549], ["Ga", 0.8321, 0.998, 0.0553], ["Ga", 0.6652, 0.1659, 0.0556], ["Ga", 0.8329, 0.4993, 0.0555], ["Ga", 0.0002, 0.8333, 0.0553], ["Ga", 0.0009, 0.3338, 0.0551], ["N", 0.0, 0.5, 0.0687], ["N", 0.1667, 0.8333, 0.0687], ["N", 0.0, 0.0, 0.0687], ["N", 0.1667, 0.3333, 0.0687], ["N", 0.3333, 0.6667, 0.0687], ["N", 0.3333, 0.1667, 0.0687], ["N", 0.5, 0.5, 0.0687], ["N", 0.6667, 0.8333, 0.0687], ["N", 0.5, 0.0, 0.0687], ["N", 0.6667, 0.3333, 0.0687], ["N", 0.8333, 0.6667, 0.0687], ["N", 0.8333, 0.1667, 0.0687], ["Ga", 0.0, 0.5, 0.1102], ["Ga", 0.1667, 0.8333, 0.1102], ["Ga", 0.0, 0.0, 0.1102], ["Ga", 0.1667, 0.3333, 0.1102], ["Ga", 0.3333, 0.6667, 0.1102], ["Ga", 0.3333, 0.1667, 0.1102], ["Ga", 0.5, 0.5, 0.1102], ["Ga", 0.6667, 0.8333, 0.1102], ["Ga", 0.5, 0.0, 0.1102], ["Ga", 0.6667, 0.3333, 0.1102], ["Ga", 0.8333, 0.6667, 0.1102], ["Ga", 0.8333, 0.1667, 0.1102], ["N", 0.1667, 0.6667, 0.1238], ["N", 0.3333, 1.0, 0.1238], ["N", 0.1667, 0.1667, 0.1238], ["N", 0.3333, 0.5, 0.1238], ["N", 0.5, 0.8333, 0.1238], ["N", 0.5, 0.3333, 0.1238], ["N", 0.6667, 0.6667, 0.1238], ["N", 0.8333, 1.0, 0.1238], ["N", 0.6667, 0.1667, 0.1238], ["N", 0.8333, 0.5, 0.1238], ["N", 0.0, 0.8333, 0.1238], ["N", 1.0, 0.3333, 0.1238], ["Ga", 0.1667, 0.6667, 0.1654], ["Ga", 0.3333, 1.0, 0.1654], ["Ga", 0.1667, 0.1667, 0.1654], ["Ga", 0.3333, 0.5, 0.1654], ["Ga", 0.5, 0.8333, 0.1654], ["Ga", 0.5, 0.3333, 0.1654], ["Ga", 0.6667, 0.6667, 0.1654], ["Ga", 0.8333, 1.0, 0.1654], ["Ga", 0.6667, 0.1667, 0.1654], ["Ga", 0.8333, 0.5, 0.1654], ["Ga", 0.0, 0.8333, 0.1654], ["Ga", 1.0, 0.3333, 0.1654], ["N", 0.0, 0.5, 0.179], ["N", 0.1667, 0.8333, 0.179], ["N", 0.0, 0.0, 0.179], ["N", 0.1667, 0.3333, 0.179], ["N", 0.3333, 0.6667, 0.179], ["N", 0.3333, 0.1667, 0.179], ["N", 0.5, 0.5, 0.179], ["N", 0.6667, 0.8333, 0.179], ["N", 0.5, 0.0, 0.179], ["N", 0.6667, 0.3333, 0.179], ["N", 0.8333, 0.6667, 0.179], ["N", 0.8333, 0.1667, 0.179], ["Ga", 0.0, 0.5, 0.2205], ["Ga", 0.1667, 0.8333, 0.2205], ["Ga", 0.0, 0.0, 0.2205], ["Ga", 0.1667, 0.3333, 0.2205], ["Ga", 0.3333, 0.6667, 0.2205], ["Ga", 0.3333, 0.1667, 0.2205], ["Ga", 0.5, 0.5, 0.2205], ["Ga", 0.6667, 0.8333, 0.2205], ["Ga", 0.5, 0.0, 0.2205], ["Ga", 0.6667, 0.3333, 0.2205], ["Ga", 0.8333, 0.6667, 0.2205], ["Ga", 0.8333, 0.1667, 0.2205], ["N", 0.1667, 0.6667, 0.2341], ["N", 0.3333, 1.0, 0.2341], ["N", 0.1667, 0.1667, 0.2341], ["N", 0.3333, 0.5, 0.2341], ["N", 0.5, 0.8333, 0.2341], ["N", 0.5, 0.3333, 0.2341], ["N", 0.6667, 0.6667, 0.2341], ["N", 0.8333, 1.0, 0.2341], ["N", 0.6667, 0.1667, 0.2341], ["N", 0.8333, 0.5, 0.2341], ["N", 0.0, 0.8333, 0.2341], ["N", 1.0, 0.3333, 0.2341], ["H", 0.3333, 1.0, 0.2557], ["H", 0.1667, 0.1667, 0.2557], ["H", 0.3333, 0.5, 0.2557], ["H", 0.5, 0.8333, 0.2557], ["H", 0.6667, 0.6667, 0.2557], ["H", 0.6667, 0.1667, 0.2557], ["H", 0.8333, 0.5, 0.2557], ["H", 0.0, 0.8333, 0.2557], ["H", 1.0, 0.3333, 0.2557], ["O", 0.7349, 0.6609, 0.911], ["O", 0.1954, 0.8436, 0.6337], ["O", 0.3928, 0.7604, 0.8386], ["O", 0.5582, 0.9903, 0.803], ["O", 0.7737, 0.4096, 0.7511], ["Ti", 0.5428, 0.0562, 0.7646], ["O", 0.1816, 0.1926, 0.8374], ["O", 0.5147, 0.9963, 0.8721], ["O", 0.0981, 0.5339, 0.7518], ["Ti", 0.3287, 0.1774, 0.8186], ["Ti", 0.9606, 0.3065, 0.9474], ["Ti", 0.928, 0.8395, 0.7497], ["O", 0.0509, 0.0449, 0.8884], ["O", 0.0515, 0.7736, 0.7482], ["Ti", 0.1873, 0.7439, 0.7603], ["O", 0.643, 0.8072, 0.8793], ["Ti", 0.6469, 0.3938, 0.7794], ["Nd", 0.2279, 0.5217, 0.7092], ["Ti", 0.3662, 0.0231, 0.8731], ["O", 0.8134, 0.2664, 0.7133], ["O", 0.9088, 0.8592, 0.7882], ["Ti", 0.4615, 0.3408, 0.8876], ["O", 0.6541, 0.3136, 0.962], ["O", 0.3365, 0.0005, 0.8284], ["O", 0.7587, 0.7329, 0.7348], ["O", 0.2488, 0.6987, 0.6803], ["O", 0.4298, 0.5715, 0.7396], ["Ti", 0.1261, 0.4928, 0.7875], ["O", 0.6625, 0.3055, 0.8156], ["Ti", 0.7592, 0.4562, 0.8389], ["O", 0.5812, 0.4939, 0.761], ["O", 0.6642, 0.6976, 0.8329], ["O", 0.8639, 0.0141, 0.6783], ["O", 0.5058, 0.8534, 0.68], ["O", 0.7422, 0.1445, 0.7673], ["Ti", 0.1795, 0.9932, 0.6626], ["O", 0.1916, 0.6806, 0.7979], ["O", 0.3597, 0.1759, 0.9623], ["O", 0.0141, 0.5586, 0.9014], ["O", 0.3521, 0.0364, 0.9124], ["O", 0.8496, 0.5102, 0.6869], ["O", 0.9834, 0.5118, 0.6332], ["Ti", 0.8169, 0.79, 0.943], ["O", 0.3159, 0.9587, 0.6816], ["Ti", 0.5246, 0.6718, 0.6561], ["Nd", 0.2011, 0.754, 0.9264], ["Ti", 0.1062, 0.1866, 0.7202], ["O", 0.5022, 0.9872, 0.6354], ["O", 0.3183, 0.1401, 0.6355], ["O", 0.2001, 0.1415, 0.684], ["O", 0.9646, 0.9174, 0.8401], ["O", 0.2854, 0.2701, 0.9026], ["Ti", 0.3888, 0.8742, 0.7052], ["O", 0.6838, 0.8245, 0.6352], ["O", 0.9373, 0.1184, 0.8016], ["O", 0.1406, 0.3887, 0.893], ["Ti", 0.8483, 0.8563, 0.663], ["Ti", 0.4968, 0.1642, 0.9437], ["O", 0.4361, 0.336, 0.7989], ["O", 0.1814, 0.8686, 0.873], ["O", 0.8653, 0.6814, 0.8588], ["O", 0.8331, 0.1602, 0.9643], ["Ti", 0.4832, 0.8135, 0.873], ["O", 0.5677, 0.308, 0.9119], ["O", 0.8458, 0.6858, 0.6345], ["O", 0.6791, 0.3826, 0.6348], ["Ti", 0.3345, 0.8203, 0.6504], ["Ti", 0.8275, 0.7396, 0.822], ["Nd", 0.3403, 0.5108, 0.929], ["Ti", 0.5898, 0.6029, 0.7182], ["O", 0.6328, 0.4547, 0.8633], ["O", 0.6822, 0.8037, 0.96], ["O", 0.3654, 0.7212, 0.9005], ["O", 0.288, 0.6513, 0.9582], ["O", 0.1609, 0.3082, 0.6334], ["O", 0.5278, 0.2061, 0.7656], ["O", 0.3435, 0.9114, 0.773], ["Ti", 0.3748, 0.8737, 0.8125], ["O", 0.1337, 0.3196, 0.9575], ["O", 0.946, 0.3685, 0.7932], ["O", 0.0123, 0.0113, 0.6357], ["O", 0.8743, 0.397, 0.8525], ["O", 0.4052, 0.1993, 0.8598], ["O", 0.8318, 0.6568, 0.9629], ["Ti", 0.8792, 0.297, 0.7509], ["O", 0.6812, 0.7171, 0.682], ["O", 0.4761, 0.4903, 0.9596], ["O", 0.5062, 0.5224, 0.6347], ["O", 0.9981, 0.8241, 0.9146], ["Nd", 0.7907, 0.1787, 0.8218], ["O", 0.867, 0.18, 0.6372], ["Ti", 0.3835, 0.4183, 0.7654], ["O", 0.0064, 0.8615, 0.677], ["Nd", 0.6846, 0.0881, 0.6732], ["O", 0.1704, 0.8717, 0.9614], ["O", 0.2616, 0.4461, 0.7872], ["O", 0.3784, 0.6908, 0.633], ["Nd", 0.1594, 0.0587, 0.9341], ["O", 0.5326, 0.0092, 0.7262], ["O", 0.0255, 0.2677, 0.7423], ["Ti", 0.0325, 0.041, 0.8096], ["Ti", 0.0126, 0.8563, 0.8768], ["O", 0.5011, 0.0227, 0.9605], ["O", 0.9563, 0.2146, 0.8607], ["O", 0.1996, 0.0826, 0.7919], ["Ti", 0.8462, 0.5286, 0.6486], ["O", 0.7903, 0.5641, 0.8054], ["O", 0.2775, 0.2943, 0.7371], ["O", 0.0807, 0.2873, 0.6889], ["O", 0.8646, 0.294, 0.9135], ["Nd", 0.7933, 0.4842, 0.9286], ["Ti", 0.0233, 0.1822, 0.6552], ["Ti", 0.7216, 0.3722, 0.709], ["O", 0.5918, 0.4486, 0.7077], ["Nd", 0.4474, 0.3253, 0.6671], ["O", 0.0123, 0.0095, 0.7339], ["Ti", 0.6567, 0.6487, 0.8755], ["Ti", 0.9813, 0.3964, 0.8848], ["O", 0.9655, 0.4659, 0.9611], ["Ti", 0.1117, 0.218, 0.8728], ["O", 0.4767, 0.5218, 0.8868], ["O", 0.9597, 0.9605, 0.9606], ["O", 0.3049, 0.7431, 0.7327], ["O", 0.4273, 0.5432, 0.6855], ["O", 0.5966, 0.2406, 0.6851]]}, "definitions": "The barrier for holes is the channel's valence edge less the insulator's, and that for electrons is the insulator's conduction edge less the channel's. By our own rule, the glass's valence edge passes over one filled level for every 20 anions, which in oxides usually puts it 0.2 to 0.7 eV under the highest, and with nitrogen can put it further. Its conduction edge passes over up to as many empty levels that are spread over fewer than ten atoms.", "run_times": ["r²SCAN and HSE06 on the channel's crystal in our DFT code (4 atoms): 11 s on 16 vCPUs (Intel Xeon).", "melt, quench and vibrations of the glass with PET-MAD, 6 runs (116 atoms): 944 to 1,471 s each on 4 vCPUs (Intel Xeon).", "r²SCAN relaxation of the glass in our DFT code, 6 runs (116 atoms): 334 to 1,720 s each on 16 vCPUs (AMD EPYC, Intel Xeon).", "levels of the glass in our DFT code, once with HSE06 and twice with dielectric-dependent PBE0, 6 runs (116 atoms): 330 to 519 s each on 16 vCPUs (AMD EPYC).", "melt and quench of the insulator on the channel with PET-MAD, 10 runs (293 atoms): 988 to 1,853 s each on 16 vCPUs (AMD EPYC, Intel Xeon).", "r²SCAN relaxation of the stack in our DFT code, 10 runs (383 atoms): 652 to 1,441 s each on 16 vCPUs (AMD EPYC, Intel Xeon)."]}